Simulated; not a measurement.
{"formula": "Sr2ZnH6", "space_group": "P-3m1", "property": "spin–orbit splittings at the band edges", "method": {"name": "r²SCAN with spin–orbit coupling", "program": "dft", "known_error": "In our tests on 11 semiconductors with no atom heavier than tellurium, r²SCAN's split-off energies were typically 5% under the measured ones (in Carrier and Wei, arXiv:cond-mat/0403409), while its gaps are usually too narrow, and its spin splittings have had only one test against measurement (Sakano et al., arXiv:1205.3005)."}, "notes": ["The bands, and so the gap, were made self-consistent with spin–orbit coupling, with no atom moved.", "The crystal has an inversion, which with time reversal keeps every level twofold, so no band's spins are split.", "The remaining notes are on the crystal's structure and ground state.", "The gap in r²SCAN is typically 20 to 30% too narrow, by our tests."], "structure": {"cell": {"a": 5.273, "c": 4.261}, "sites": [["Sr", "2d", "1/3", "2/3", 0.2571], ["Zn", "1a", 0, 0, 0], ["H", "6i", 0.1692, 0.8308, 0.7687]], "relaxed_in": "r²SCAN", "starting_structure": "a calculated one from the Alexandria database"}, "values": {"r²SCAN_gap_without_the_coupling_eV": 1.52, "r²SCAN_gap_with_the_coupling_eV": 1.52, "valence_top_at": "M", "conduction_bottom_at": "Γ", "valence_spin_splitting_meV": 0, "valence_spin_splitting_coefficient_α_eV_Å": 0, "conduction_spin_splitting_meV": 0, "conduction_spin_splitting_coefficient_α_eV_Å": 0}, "ground_state": {"method": "r²SCAN", "program": "dft", "energy_above_hull_meV_per_atom": 60, "magnetic_order": "none"}, "notes_on_the_results": {"notes": ["Without the coupling, neither edge is a threefold level that lies clear of the other bands, so no split-off energy is given."]}, "run_times": {"this_property": ["r²SCAN+SOC single point with band energies (9 atoms, 150 k-points, with a search for the band edges over many further k-points): 6 s on 16 vCPUs (Intel Xeon)."]}}